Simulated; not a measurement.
{"material": "Al₀.₂₅Ga₀.₇₅Sb/Cd₀.₃₇₅Mg₀.₆₂₅S₀.₀₆₂₅Se₀.₆₈₇₅Te₀.₂₅ on GaSb(110)", "family": "junctions between semiconductors of different families", "design": {"substrate": "GaSb", "face": "110", "first": "Al0.25Ga0.75Sb", "second": "Cd0.375Mg0.625S0.0625Se0.6875Te0.25"}, "junction": "Al₀.₂₅Ga₀.₇₅Sb/Cd₀.₃₇₅Mg₀.₆₂₅S₀.₀₆₂₅Se₀.₆₈₇₅Te₀.₂₅ on GaSb(110)", "substrate": "GaSb", "face": "110", "method": "VASP. Each layer is strained to the substrate's lattice and relaxed in r²SCAN+rVV10. Its band edges are HSE06's, plus the shift that spin–orbit coupling gives the valence edge in r²SCAN. A superlattice of the two, relaxed in r²SCAN, lines them up. An alloy's conduction edge is the centre of its lowest unfolded valley. Its valence edge comes from the centre of its cell's three top levels, split again by the standard three-band formula, with its parents' calculated splitting under this strain and the cell's own strength of spin–orbit coupling.", "check_against_measurements": {"summary": "Against 14 measured junctions between families, the barrier for holes missed by 0.38 eV on average and by up to 0.75. Ten have germanium or its tin alloy as one side, six of them from one laboratory, and all ten steps came out too large in size. Only two join a III–V to a II–VI, and both came out about 0.2 eV too small. The other two, with silicon and copper chloride, came out 0.6 eV too small, and silicon-rich layers were left out of these rules after that was seen. Ten were measured on (001), where the offset depends on the interface's make-up, and all were calculated on (110). Barriers for electrons missed by 0.34 on average, their changes were no better than predicting none, and the gaps weren't scored.", "properties": {"barrier for holes": {"bar": "missed, with values 0.38 eV off on average against a bar of 0.34, though its error in a change is 0.17 where predicting no change has 0.49", "least_change_taken_as_resolved": "0.65 eV"}}, "failed": {"barrier for electrons": "an error in a change of 0.34 eV, against a bar of 0.17 and 0.33 for predicting no change"}}, "limits": "The atoms are at rest and the interfaces abrupt. Each layer is taken as coherent and uniform, whether or not it could be grown so. This method's gaps are mostly too small, by up to about 0.3 eV in cubic III–V compounds, 0.5 in cubic II–VI ones and 0.9 in ZnO, so it can close a narrow gap that is really open. Real interfaces between families mix and dope each other, which is left out. Against the centre of the top levels in cells of 256 atoms, in r²SCAN without spin–orbit coupling, an alloy's valence edge was mostly within 0.04 eV, but up to 0.12 too low in alloys of very unlike anions, whose highest, partly localised level lay up to 0.18 above it. The small cell also mixes the valleys, so the conduction edge can lie 0.3 eV above the cell's lowest level, and is then uncertain by about 0.1.", "definition": "A barrier is the step in energy that a carrier meets in passing from the first layer into the second, as the mean of the superlattice's two interfaces. For electrons it is the second layer's conduction edge less the first's, and for holes the first layer's valence edge less the second's.", "barriers_eV": {"HSE06": {"electrons": -0.33, "holes": 1.572}, "HSE06 with spin–orbit coupling": {"electrons": -0.33, "holes": 1.613}}, "alignment_as_calculated": "of type II, with electrons in the second layer and holes in the first, whose edges lie 0.56 eV apart (within the method's error of touching), though its smaller barrier is near enough to zero for the method's error to change the type", "first_layer": {"material": "Al0.25Ga0.75Sb", "cell": "one special quasirandom structure of 32 atoms", "unstrained_a_by_Vegards_law_A": 6.123, "mean_strain_in_plane_percent": -0.23, "strain_along_growth_axis_percent": 0.16, "mean_tensile_stress_in_plane_GPa": -0.3, "mean_bond_lengths_A": {"Al–Sb": 2.659, "Ga–Sb": 2.645}, "band_gap_eV": {"HSE06": 1.1, "HSE06 with spin–orbit coupling": 0.886}, "HSE06_valleys_above_conduction_edge_eV": {"Γ": [0.0], "L": [0.09, 0.09, 0.06, 0.08], "Δ": [0.32, 0.32, 0.3], "X": [0.41, 0.41, 0.4]}, "splitting_of_top_two_valence_bands_from_its_parents_under_this_strain_eV": 0.019, "small_cells_own_highest_level_above_the_valence_edge_eV": -0.001, "structure_before_relaxing": {"cell_A": [[8.639, 0.0, 0.0], [0.0, 12.218, 0.0], [0.0, 0.0, 8.671]], "symbols": ["Al", "Sb", "Al", "Sb", "Ga", "Sb", "Ga", "Sb", "Ga", "Sb", "Al", "Sb", "Ga", "Sb", "Ga", "Sb", "Ga", "Sb", "Al", "Sb", "Ga", "Sb", "Ga", "Sb", "Ga", "Sb", "Ga", "Sb", "Ga", "Sb", "Ga", "Sb"], "positions_A": [[0.0, 0.0, 1.084], [0.0, 1.527, 3.252], [2.16, 3.054, 3.252], [2.16, 4.582, 1.084], [0.0, 0.0, 5.419], [0.0, 1.527, 7.587], [2.16, 3.054, 7.587], [2.16, 4.582, 5.419], [0.0, 6.109, 1.084], [0.0, 7.636, 3.252], [2.16, 9.164, 3.252], [2.16, 10.691, 1.084], [0.0, 6.109, 5.419], [0.0, 7.636, 7.587], [2.16, 9.164, 7.587], [2.16, 10.691, 5.419], [4.32, 0.0, 1.084], [4.32, 1.527, 3.252], [6.48, 3.054, 3.252], [6.48, 4.582, 1.084], [4.32, 0.0, 5.419], [4.32, 1.527, 7.587], [6.48, 3.054, 7.587], [6.48, 4.582, 5.419], [4.32, 6.109, 1.084], [4.32, 7.636, 3.252], [6.48, 9.164, 3.252], [6.48, 10.691, 1.084], [4.32, 6.109, 5.419], [4.32, 7.636, 7.587], [6.48, 9.164, 7.587], [6.48, 10.691, 5.419]]}, "structure_after_relaxing": {"cell_A": [[8.639, 0.0, 0.0], [0.0, 12.218, 0.0], [0.0, 0.0, 8.673]], "symbols": ["Al", "Sb", "Al", "Sb", "Ga", "Sb", "Ga", "Sb", "Ga", "Sb", "Al", "Sb", "Ga", "Sb", "Ga", "Sb", "Ga", "Sb", "Al", "Sb", "Ga", "Sb", "Ga", "Sb", "Ga", "Sb", "Ga", "Sb", "Ga", "Sb", "Ga", "Sb"], "positions_A": [[-0.001, -0.001, 1.077], [0.0, 1.516, 3.262], [2.162, 3.056, 3.254], [2.16, 4.588, 1.075], [-0.002, -0.001, 5.432], [-0.002, 1.54, 7.581], [2.162, 3.064, 7.584], [2.162, 4.592, 5.428], [-0.003, 6.115, 1.077], [-0.009, 7.627, 3.254], [2.163, 9.162, 3.253], [2.168, 10.685, 1.071], [-0.003, 6.115, 5.431], [-0.0, 7.643, 7.59], [2.163, 9.163, 7.585], [2.16, 10.694, 5.431], [4.323, -0.004, 1.077], [4.32, 1.508, 3.254], [6.478, 3.055, 3.254], [6.48, 4.584, 1.073], [4.322, -0.002, 5.431], [4.322, 1.53, 7.59], [6.477, 3.063, 7.584], [6.477, 4.589, 5.43], [4.323, 6.114, 1.077], [4.328, 7.623, 3.256], [6.476, 9.159, 3.253], [6.472, 10.677, 1.08], [4.323, 6.115, 5.431], [4.32, 7.638, 7.588], [6.476, 9.162, 7.586], [6.479, 10.685, 5.422]]}}, "second_layer": {"material": "Cd0.375Mg0.625S0.0625Se0.6875Te0.25", "cell": "one special quasirandom structure of 32 atoms", "unstrained_a_by_Vegards_law_A": 6.105, "mean_strain_in_plane_percent": 0.07, "strain_along_growth_axis_percent": -0.07, "mean_tensile_stress_in_plane_GPa": 0.2, "mean_bond_lengths_A": {"Cd–S": 2.585, "Cd–Se": 2.663, "Cd–Te": 2.789, "Mg–S": 2.491, "Mg–Se": 2.585, "Mg–Te": 2.754}, "band_gap_eV": {"HSE06": 2.342, "HSE06 with spin–orbit coupling": 2.169}, "HSE06_valleys_above_conduction_edge_eV": {"Γ": [0.0], "X": [1.37, 1.37, 1.35], "L": [1.56, 1.57, 1.43, 1.48], "Δ": [1.52, 1.52, 1.49]}, "splitting_of_top_two_valence_bands_from_its_parents_under_this_strain_eV": 0.004, "small_cells_own_highest_level_above_the_valence_edge_eV": 0.158, "structure_before_relaxing": {"cell_A": [[8.639, 0.0, 0.0], [0.0, 12.218, 0.0], [0.0, 0.0, 8.63]], "symbols": ["Cd", "Se", "Mg", "Te", "Cd", "S", "Mg", "Se", "Cd", "Se", "Mg", "Te", "Mg", "Te", "Mg", "Se", "Cd", "Se", "Mg", "Se", "Mg", "Se", "Mg", "Se", "Mg", "Se", "Cd", "Se", "Mg", "Te", "Cd", "Se"], "positions_A": [[0.0, 0.0, 1.079], [0.0, 1.527, 3.236], [2.16, 3.054, 3.236], [2.16, 4.582, 1.079], [0.0, 0.0, 5.394], [0.0, 1.527, 7.552], [2.16, 3.054, 7.552], [2.16, 4.582, 5.394], [0.0, 6.109, 1.079], [0.0, 7.636, 3.236], [2.16, 9.164, 3.236], [2.16, 10.691, 1.079], [0.0, 6.109, 5.394], [0.0, 7.636, 7.552], [2.16, 9.164, 7.552], [2.16, 10.691, 5.394], [4.32, 0.0, 1.079], [4.32, 1.527, 3.236], [6.48, 3.054, 3.236], [6.48, 4.582, 1.079], [4.32, 0.0, 5.394], [4.32, 1.527, 7.552], [6.48, 3.054, 7.552], [6.48, 4.582, 5.394], [4.32, 6.109, 1.079], [4.32, 7.636, 3.236], [6.48, 9.164, 3.236], [6.48, 10.691, 1.079], [4.32, 6.109, 5.394], [4.32, 7.636, 7.552], [6.48, 9.164, 7.552], [6.48, 10.691, 5.394]]}, "structure_after_relaxing": {"cell_A": [[8.639, 0.0, 0.0], [0.0, 12.218, 0.0], [0.0, 0.0, 8.628]], "symbols": ["Cd", "Se", "Mg", "Te", "Cd", "S", "Mg", "Se", "Cd", "Se", "Mg", "Te", "Mg", "Te", "Mg", "Se", "Cd", "Se", "Mg", "Se", "Mg", "Se", "Mg", "Se", "Mg", "Se", "Cd", "Se", "Mg", "Te", "Cd", "Se"], "positions_A": [[-0.069, 0.217, 1.024], [-0.036, 1.634, 3.276], [2.181, 2.917, 3.345], [2.209, 4.451, 1.081], [-0.008, 0.077, 5.431], [-0.051, 1.638, 7.498], [2.079, 2.912, 7.419], [2.156, 4.493, 5.369], [-0.068, 6.068, 1.164], [0.022, 7.619, 3.325], [2.175, 9.07, 3.347], [2.137, 10.724, 1.118], [-0.004, 5.92, 5.267], [0.016, 7.608, 7.461], [2.179, 9.293, 7.413], [2.197, 10.765, 5.329], [4.379, 0.162, 1.083], [4.359, 1.566, 3.341], [6.458, 3.046, 3.275], [6.442, 4.451, 1.103], [4.322, 0.03, 5.403], [4.334, 1.592, 7.46], [6.511, 3.027, 7.531], [6.479, 4.509, 5.386], [4.442, 6.073, 1.205], [4.316, 7.584, 3.287], [6.488, 9.173, 3.264], [6.493, 10.784, 1.122], [4.323, 5.939, 5.292], [4.305, 7.57, 7.523], [6.467, 9.324, 7.541], [6.441, 10.814, 5.36]]}}, "superlattice_before_relaxing": {"cell_A": [[8.639, 0.0, 0.0], [0.0, 12.218, 0.0], [0.0, 0.0, 34.601]], "symbols": ["Al", "Sb", "Al", "Sb", "Ga", "Sb", "Ga", "Sb", "Ga", "Sb", "Al", "Sb", "Ga", "Sb", "Ga", "Sb", "Ga", "Sb", "Al", "Sb", "Ga", "Sb", "Ga", "Sb", "Ga", "Sb", "Ga", "Sb", "Ga", "Sb", "Ga", "Sb", "Al", "Sb", "Al", "Sb", "Ga", "Sb", "Ga", "Sb", "Ga", "Sb", "Al", "Sb", "Ga", "Sb", "Ga", "Sb", "Ga", "Sb", "Al", "Sb", "Ga", "Sb", "Ga", "Sb", "Ga", "Sb", "Ga", "Sb", "Ga", "Sb", "Ga", "Sb", "Cd", "Se", "Mg", "Te", "Cd", "S", "Mg", "Se", "Cd", "Se", "Mg", "Te", "Mg", "Te", "Mg", "Se", "Cd", "Se", "Mg", "Se", "Mg", "Se", "Mg", "Se", "Mg", "Se", "Cd", "Se", "Mg", "Te", "Cd", "Se", "Cd", "Se", "Mg", "Te", "Cd", "S", "Mg", "Se", "Cd", "Se", "Mg", "Te", "Mg", "Te", "Mg", "Se", "Cd", "Se", "Mg", "Se", "Mg", "Se", "Mg", "Se", "Mg", "Se", "Cd", "Se", "Mg", "Te", "Cd", "Se"], "positions_A": [[8.638, 12.217, 1.077], [0.0, 1.516, 3.262], [2.162, 3.056, 3.254], [2.16, 4.588, 1.075], [8.637, 12.217, 5.432], [8.637, 1.54, 7.581], [2.162, 3.064, 7.584], [2.162, 4.592, 5.428], [8.636, 6.115, 1.077], [8.631, 7.627, 3.254], [2.163, 9.162, 3.253], [2.168, 10.685, 1.071], [8.637, 6.115, 5.431], [8.639, 7.643, 7.59], [2.163, 9.163, 7.585], [2.16, 10.694, 5.431], [4.323, 12.214, 1.077], [4.32, 1.508, 3.254], [6.478, 3.055, 3.254], [6.48, 4.584, 1.073], [4.322, 12.216, 5.431], [4.322, 1.53, 7.59], [6.477, 3.063, 7.584], [6.477, 4.589, 5.43], [4.323, 6.114, 1.077], [4.328, 7.623, 3.256], [6.476, 9.159, 3.253], [6.472, 10.677, 1.08], [4.323, 6.115, 5.431], [4.32, 7.638, 7.588], [6.476, 9.162, 7.586], [6.479, 10.685, 5.422], [8.638, 12.217, 9.751], [0.0, 1.516, 11.935], [2.162, 3.056, 11.928], [2.16, 4.588, 9.748], [8.637, 12.217, 14.105], [8.637, 1.54, 16.254], [2.162, 3.064, 16.257], [2.162, 4.592, 14.101], [8.636, 6.115, 9.751], [8.631, 7.627, 11.927], [2.163, 9.162, 11.926], [2.168, 10.685, 9.745], [8.637, 6.115, 14.104], [8.639, 7.643, 16.263], [2.163, 9.163, 16.258], [2.16, 10.694, 14.104], [4.323, 12.214, 9.751], [4.32, 1.508, 11.927], [6.478, 3.055, 11.928], [6.48, 4.584, 9.746], [4.322, 12.216, 14.104], [4.322, 1.53, 16.263], [6.477, 3.063, 16.257], [6.477, 4.589, 14.103], [4.323, 6.114, 9.751], [4.328, 7.623, 11.929], [6.476, 9.159, 11.926], [6.472, 10.677, 9.754], [4.323, 6.115, 14.104], [4.32, 7.638, 16.261], [6.476, 9.162, 16.259], [6.479, 10.685, 14.095], [8.57, 0.217, 18.37], [8.604, 1.634, 20.622], [2.181, 2.917, 20.691], [2.209, 4.451, 18.428], [8.631, 0.077, 22.778], [8.588, 1.638, 24.844], [2.079, 2.912, 24.766], [2.156, 4.493, 22.716], [8.572, 6.068, 18.51], [0.022, 7.619, 20.671], [2.175, 9.07, 20.693], [2.137, 10.724, 18.464], [8.635, 5.92, 22.613], [0.016, 7.608, 24.807], [2.179, 9.293, 24.759], [2.197, 10.765, 22.675], [4.379, 0.162, 18.43], [4.359, 1.566, 20.687], [6.458, 3.046, 20.622], [6.442, 4.451, 18.449], [4.322, 0.03, 22.749], [4.334, 1.592, 24.806], [6.511, 3.027, 24.877], [6.479, 4.509, 22.733], [4.442, 6.073, 18.551], [4.316, 7.584, 20.633], [6.488, 9.173, 20.61], [6.493, 10.784, 18.468], [4.323, 5.939, 22.638], [4.305, 7.57, 24.87], [6.467, 9.324, 24.888], [6.441, 10.814, 22.706], [8.57, 0.217, 26.998], [8.604, 1.634, 29.249], [2.181, 2.917, 29.319], [2.209, 4.451, 27.055], [8.631, 0.077, 31.405], [8.588, 1.638, 33.472], [2.079, 2.912, 33.393], [2.156, 4.493, 31.343], [8.572, 6.068, 27.137], [0.022, 7.619, 29.299], [2.175, 9.07, 29.321], [2.137, 10.724, 27.092], [8.635, 5.92, 31.241], [0.016, 7.608, 33.435], [2.179, 9.293, 33.387], [2.197, 10.765, 31.303], [4.379, 0.162, 27.057], [4.359, 1.566, 29.314], [6.458, 3.046, 29.249], [6.442, 4.451, 27.077], [4.322, 0.03, 31.377], [4.334, 1.592, 33.434], [6.511, 3.027, 33.505], [6.479, 4.509, 31.36], [4.442, 6.073, 27.179], [4.316, 7.584, 29.261], [6.488, 9.173, 29.238], [6.493, 10.784, 27.096], [4.323, 5.939, 31.266], [4.305, 7.57, 33.497], [6.467, 9.324, 33.515], [6.441, 10.814, 31.334]]}, "superlattice_after_relaxing": {"cell_A": [[8.639, 0.0, 0.0], [0.0, 12.218, 0.0], [0.0, 0.0, 34.601]], "symbols": ["Al", "Sb", "Al", "Sb", "Ga", "Sb", "Ga", "Sb", "Ga", "Sb", "Al", "Sb", "Ga", "Sb", "Ga", "Sb", "Ga", "Sb", "Al", "Sb", "Ga", "Sb", "Ga", "Sb", "Ga", "Sb", "Ga", "Sb", "Ga", "Sb", "Ga", "Sb", "Al", "Sb", "Al", "Sb", "Ga", "Sb", "Ga", "Sb", "Ga", "Sb", "Al", "Sb", "Ga", "Sb", "Ga", "Sb", "Ga", "Sb", "Al", "Sb", "Ga", "Sb", "Ga", "Sb", "Ga", "Sb", "Ga", "Sb", "Ga", "Sb", "Ga", "Sb", "Cd", "Se", "Mg", "Te", "Cd", "S", "Mg", "Se", "Cd", "Se", "Mg", "Te", "Mg", "Te", "Mg", "Se", "Cd", "Se", "Mg", "Se", "Mg", "Se", "Mg", "Se", "Mg", "Se", "Cd", "Se", "Mg", "Te", "Cd", "Se", "Cd", "Se", "Mg", "Te", "Cd", "S", "Mg", "Se", "Cd", "Se", "Mg", "Te", "Mg", "Te", "Mg", "Se", "Cd", "Se", "Mg", "Se", "Mg", "Se", "Mg", "Se", "Mg", "Se", "Cd", "Se", "Mg", "Te", "Cd", "Se"], "positions_A": [[8.653, 12.461, 0.977], [-0.001, 1.704, 3.216], [2.153, 3.241, 3.298], [2.152, 4.618, 1.06], [8.636, 12.378, 5.372], [8.633, 1.72, 7.527], [2.159, 3.247, 7.58], [2.163, 4.797, 5.442], [8.638, 6.123, 1.193], [8.635, 7.818, 3.222], [2.153, 9.383, 3.196], [2.137, 10.883, 1.004], [8.635, 6.315, 5.413], [8.634, 7.831, 7.578], [2.16, 9.346, 7.587], [2.16, 10.855, 5.416], [4.306, 12.356, 1.104], [4.317, 1.711, 3.241], [6.483, 3.243, 3.274], [6.487, 4.616, 1.026], [4.321, 12.379, 5.391], [4.32, 1.712, 7.548], [6.473, 3.252, 7.58], [6.473, 4.791, 5.433], [4.321, 6.105, 1.177], [4.322, 7.824, 3.198], [6.484, 9.362, 3.233], [6.5, 10.913, 1.085], [4.322, 6.327, 5.397], [4.318, 7.825, 7.575], [6.472, 9.349, 7.602], [6.477, 10.85, 5.426], [8.636, 12.413, 9.712], [0.004, 1.703, 11.904], [2.158, 3.25, 11.931], [2.157, 4.767, 9.747], [8.628, 12.412, 14.075], [8.611, 1.679, 16.247], [2.161, 3.131, 16.157], [2.163, 4.793, 14.104], [8.634, 6.293, 9.725], [8.634, 7.813, 11.893], [2.159, 9.362, 11.93], [2.164, 10.879, 9.741], [8.628, 6.309, 14.065], [8.607, 7.8, 16.224], [2.181, 9.216, 16.178], [2.16, 10.888, 14.124], [4.32, 12.406, 9.713], [4.311, 1.699, 11.889], [6.476, 3.232, 11.946], [6.478, 4.761, 9.758], [4.326, 12.412, 14.058], [4.341, 1.667, 16.236], [6.47, 3.211, 16.243], [6.473, 4.785, 14.119], [4.32, 6.292, 9.731], [4.317, 7.809, 11.905], [6.472, 9.334, 11.932], [6.471, 10.871, 9.764], [4.329, 6.325, 14.09], [4.346, 7.737, 16.303], [6.45, 9.307, 16.216], [6.475, 10.884, 14.094], [8.561, -0.02, 18.425], [8.605, 1.447, 20.663], [2.168, 2.747, 20.679], [2.193, 4.441, 18.475], [8.629, -0.091, 22.827], [8.607, 1.465, 24.892], [2.1, 2.73, 24.774], [2.148, 4.304, 22.72], [8.561, 6.114, 18.4], [0.016, 7.44, 20.73], [2.166, 8.851, 20.772], [2.157, 10.493, 18.519], [8.624, 5.732, 22.639], [0.008, 7.424, 24.829], [2.172, 9.102, 24.76], [2.203, 10.601, 22.696], [4.388, -0.008, 18.433], [4.355, 1.409, 20.706], [6.47, 2.868, 20.585], [6.455, 4.418, 18.465], [4.324, -0.124, 22.76], [4.349, 1.413, 24.832], [6.533, 2.845, 24.868], [6.484, 4.308, 22.719], [4.451, 6.047, 18.525], [4.306, 7.395, 20.705], [6.478, 8.97, 20.617], [6.472, 10.518, 18.413], [4.328, 5.726, 22.673], [4.295, 7.377, 24.889], [6.452, 9.141, 24.864], [6.434, 10.649, 22.689], [8.584, 0.022, 27.036], [8.608, 1.448, 29.293], [2.174, 2.739, 29.348], [2.218, 4.26, 27.075], [8.642, -0.14, 31.432], [8.642, 1.445, 33.563], [2.116, 2.844, 33.493], [2.148, 4.31, 31.365], [8.589, 5.89, 27.165], [0.014, 7.433, 29.341], [2.174, 8.859, 29.34], [2.142, 10.515, 27.107], [8.633, 5.75, 31.287], [0.032, 7.466, 33.474], [2.17, 9.201, 33.416], [2.215, 10.587, 31.277], [4.369, -0.019, 27.089], [4.36, 1.403, 29.346], [6.471, 2.863, 29.211], [6.454, 4.272, 27.06], [4.324, -0.142, 31.399], [4.32, 1.416, 33.505], [6.526, 2.835, 33.449], [6.49, 4.316, 31.321], [4.45, 5.88, 27.193], [4.317, 7.381, 29.283], [6.479, 8.993, 29.214], [6.49, 10.605, 27.078], [4.326, 5.729, 31.28], [4.285, 7.444, 33.46], [6.468, 9.197, 33.547], [6.435, 10.638, 31.304]]}, "run_times": ["r²SCAN+rVV10 relaxation of a strained layer in VASP, 2 runs (32 atoms): 957 to 2,004 s each on 16 vCPUs (AMD EPYC).", "r²SCAN and HSE06 levels of a strained layer in VASP, 2 runs (32 atoms): 1,196 to 2,249 s each on 16 vCPUs (AMD EPYC).", "r²SCAN levels of a strained layer, without and with spin–orbit coupling, in VASP, 2 runs (32 atoms): 547 to 2,200 s each on 16 vCPUs (AMD EPYC, Intel Xeon).", "r²SCAN relaxation of the superlattice in VASP (128 atoms): 3,388 s on 60 vCPUs (AMD EPYC)."]}